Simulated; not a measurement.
{"kind": "the pinning of a ferroelectric domain wall by a point defect", "material": "ZrO₂", "phase": "the polar orthorhombic phase (Pca2₁), with its long axis a, its polar and spacer layers of oxygen stacked along b, and its polar axis c. Its non-polar parent is taken as the cubic fluorite", "condition": "on its own relaxed lattice", "wall": "180° wall on (010), with the tetragonal pattern reversed and the polar layers in register, which is locally Pbca", "domains": "B is A under the operation (a,b,−c) about a cation's site of the cubic fluorite. The tetragonal pattern is the oxygen columns' alternating shift along a.", "route": "As the wall moves, the threefold oxygens pass through the cations' plane, into the next tetrahedron along c. A layer that is half switched shears towards the monoclinic phase, and isn't counted as a form of this wall.", "defect": "N in place of O, with a charge of −1", "site": "at (0.25, 0.75, 0.25) of the non-polar parent's cell. The oxygen's site has 3 cation neighbours in A and 3 in B", "method": "Plane-wave PAW DFT at 0 K, with no applied field and no zero-point energy, in our DFT code, whose builds are named with the runs below. The main method is r²SCAN+rVV10, on whose forces the structures were relaxed. The periodic cell has 168 sites and two walls, and is 35 Å long. Its vectors are held at the clean cell's, midway through a step. The defect repeats every 7.3 Å along the wall, one to 54 Å², and every energy is for that area. A uniform background balances its charge, with no correction. Its images make a charged sheet, whose field can attract a wall that is more polarisable than a domain. One wall was put at 4 places, 5.1 Å apart. At each, the defect began on its own site, wherever the switching had carried that, and its diffusion wasn't searched. Deep in a domain the defect lies 12.6 Å or more from either wall. Each time DFT relaxed it, the learned potential PET-MAD then relaxed 11 shaken copies, and DFT tried the lowest other forms that it found, and those from the wall's other places, if any. PET-MAD also relaxed up to 12 starts each time with one nearby oxygen moved by about 1 Å. DFT tried up to three low forms from those, and any like forms from the other places, short of a hop, which lowered none of the structures. Switching carries the defect along, and a wall that leaves it behind wasn't calculated. A wall's stated distance leaves out any slide or lean of under a fifth of a step. At its lowest place, the host's moves and any empty site count from a clean cell whose wall lies only about there, which can shift them by 0.1 Å or more. A climbing elastic band joins each place to the next. It began on the clean wall's path, and on another too where PET-MAD found a lower one from other orders of the moving rows. The values in r²SCAN, PBEsol, LDA and HSE06 are single points on the main method's structures, stretched to each one's own lattice, which tend to agree better than separate relaxations would. Our DFT code's energies are on a shifted 2×2×1 k-mesh, at a cutoff of 540 eV (510 in HSE06). Its search for lower electronic states was on for each of those points, which were closed shells, without spin.", "numerical_checks": "For 55 cases in AlN, GaN and ZnO, a cell of 1.5 or 2 times the area, with longer columns, changed 54 bindings by 0.012 eV on average (7% of their mean size, and 0.15 eV at most, though some under 0.04 eV rose by half or more), and one by 0.22 eV, or 46% (GaN's N vacancy with a charge of +3, which took another form in the wider cell). But the barrier through the defect, less the clean wall's, fell in 46 of the 47 that have one, on average by about 100% of its mean size, and in nine enough to change its sign. For three defects in PbTiO₃, at 2.25 times the area, those two changes were 27% and 87%. For six at HfO₂'s Pbca wall, at twice the area, they were 7% and 104%, and for a charged vacancy the second changed sign. At another of HfO₂'s (010) walls three bindings fell by 8 to 38%, most for a charged vacancy that had held the wall partway through a step. So barriers, and such bindings, hold only for the cell that is named. Other walls of fluorites, and the niobates, hadn't been compared so. In 16 cases VASP's bindings on the same structures differed by 4% on average. Three times as many shaken copies changed none of 15 defects in AlN, HfO₂ and PbTiO₃ by over 1 meV, but shakes can miss a lower form altogether. Only fluorites can have had such starts, and the method says if they did. ", "series": ["The 180° wall on (010), with the tetragonal pattern reversed and the polar layers in register, which is locally Pbca, moving so that the threefold oxygens pass through the cations' plane, into the next tetrahedron along c, in ZrO₂, on its own relaxed lattice, with a defect at (0.25, 0.75, 0.25) of the non-polar parent's cell, in a supercell of 168 sites, changing the defect", "The 180° wall on (010), with the tetragonal pattern reversed and the polar layers in register, which is locally Pbca, moving so that the threefold oxygens pass through the cations' plane, into the next tetrahedron along c, with N in place of O, with a charge of −1, at (0.25, 0.75, 0.25) of the non-polar parent's cell, in a supercell of 168 sites, changing the crystal"], "lab_check": "No measured wall energy, barrier or binding energy was found for HfO₂ or ZrO₂, so these values are unchecked. Of the first twelve 180° walls calculated in Hf₀.₅Zr₀.₅O₂, the main method's lowest is the one that is locally Pbca, which is the one that has been imaged (PMC8814215). That is a weak test, since earlier calculations agree. A preprint's line scans find more La at two of HfO₂'s walls than in the domains (arXiv:2603.15041), and our mark, set beforehand, was that La paired with a vacancy binds by over 0.05 eV at more than half of the walls. It does so at four of the six that were calculated, one of them by only 0.07 eV, and the other two give no binding, since the vacancy hops. That too is weak, as it tests only a sign, and our rule for telling a hop was settled after those runs.", "frame": "The wall lies in the xy plane, with the domain A above it and B below, and a step moves it upwards, so that B grows. From the non-polar parent, A's cations are shifted against its anions towards +x, and B's towards −x, and at a 90° wall both towards +z as well. A row is a line of atoms along x.", "meanings": "The binding energy is how far the lowest of the wall's places lies below the defect deep in the domain that it prefers. It's about zero or negative for a defect that repels the wall. It's counted from the named site, and another may be far lower even in a domain. The highest climb is the largest rise from any place to a later one as the wall passes, where steps beyond those calculated are taken to have the clean barrier.", "binding_energy_eV": {"r²SCAN+rVV10": 0.05, "r²SCAN": 0.058, "PBEsol": 0.05, "LDA": 0.043, "HSE06": 0.064}, "energy_deep_in_B_less_that_deep_in_A_eV": {"r²SCAN+rVV10": 0.001, "r²SCAN": 0.0, "PBEsol": 0.0, "LDA": 0.001, "HSE06": -0.001}, "clean_wall's_barrier_eV": {"r²SCAN+rVV10": 0.656, "r²SCAN": 0.688, "PBEsol": 0.65, "LDA": 0.69, "HSE06": 0.768}, "barrier_of_the_step_through_the_defect_upwards_and_downwards_eV": {"r²SCAN+rVV10": [0.616, 0.662], "r²SCAN": [0.655, 0.709], "PBEsol": [0.616, 0.661], "LDA": [0.646, 0.684], "HSE06": [0.734, 0.794]}, "highest_climb_to_pass_the_defect_upwards_and_downwards_eV": {"r²SCAN+rVV10": [0.707, 0.719], "r²SCAN": [0.745, 0.762], "PBEsol": [0.7, 0.715], "LDA": [0.733, 0.747], "HSE06": [0.831, 0.853]}, "agreement": "The methods agree on the sign of the defect's binding energy to the wall, and span 33% of the largest value. The methods agree on the sign of the barrier of the step through the defect, as the mean of its two directions, less the clean wall's, and span 88% of the largest value. The methods agree on the sign of the highest climb to pass the defect, in the harder direction, less the clean wall's barrier, and span 33% of the largest value.", "as_the_wall_passes": {"states": ["defect deep in A", "wall 7.6 Å below the defect", "top of band 1", "wall 2.5 Å below the defect", "top of band 2", "wall 2.5 Å above the defect", "top of band 3", "wall 7.6 Å above the defect", "defect deep in B"], "energies_eV": {"r²SCAN+rVV10": [0.0, 0.0, 0.669, -0.005, 0.611, -0.05, 0.622, -0.007, 0.001], "r²SCAN": [0.0, 0.001, 0.704, -0.004, 0.651, -0.058, 0.65, -0.008, 0.0], "PBEsol": [0.0, 0.0, 0.666, -0.005, 0.611, -0.05, 0.618, -0.007, 0.0], "LDA": [0.0, 0.0, 0.704, -0.005, 0.641, -0.043, 0.662, -0.005, 0.001], "HSE06": [0.0, 0.001, 0.788, -0.004, 0.73, -0.064, 0.726, -0.01, -0.001]}}, "in_r²SCAN+rVV10": {"clean_wall_energy_mJ_per_m2": -23, "single_domain": {"lattice_Å": {"a": 5.271, "b": 5.06, "c": 5.083}, "change_of_polarisation_as_the_wall_passes_by_Berry_phases_µC_per_cm2": 132.8}, "deep_in_A": {"N in place of O": {"distances_to_the_nearest_counter_ions_Å": [2.0, 2.08, 2.1, 3.26], "Bader_charge": -1.65}, "furthest_move_of_a_host_atom": "O, by 0.09 Å"}, "deep_in_B": {"N in place of O": {"distances_to_the_nearest_counter_ions_Å": [2.0, 2.08, 2.1, 3.26], "Bader_charge": -1.65}, "furthest_move_of_a_host_atom": "O, by 0.09 Å"}, "at_the_lowest_of_the_wall's_places": {"N in place of O": {"distances_to_the_nearest_counter_ions_Å": [2.01, 2.07, 2.12, 3.32], "Bader_charge": -1.65}, "furthest_move_of_a_host_atom": "O, by 0.08 Å"}}, "from_the_last_filled_level_to_the_first_empty_one_on_the_k-mesh_deep_in_A_deep_in_B_and_at_the_lowest_place_eV": {"about": "The charged sheet bends the bands across this cell, which can narrow these by 1 eV or more, and in a squat cell its images can widen them. So they're neither the crystal's gap nor a lone defect's level.", "r²SCAN+rVV10": [3.16, 3.15, 3.21], "HSE06": [4.03, 4.02, 4.08], "with_the_walls_and_no_defect": {"r²SCAN+rVV10": 4.53, "HSE06": 5.66}}, "structure_in_r²SCAN+rVV10": {"about": "The atoms within 3.9 Å of the defect at the lowest of the wall's places, in Å from it.", "atoms": ["N 0.000 0.000 0.000", "Zr 0.664 0.824 -1.703", "Zr 0.637 -1.739 0.921", "Zr -1.858 0.470 0.907", "O -0.636 -0.713 2.409", "O 0.011 -2.657 -0.820", "O 0.012 2.675 -0.818", "O -0.650 2.065 1.914", "O -2.589 -1.304 -0.037", "O 2.587 -1.311 -0.004", "O -0.604 -0.741 -2.784", "O -2.553 1.355 -0.807", "O 2.588 1.344 -0.820", "O 1.919 -0.588 2.354", "O 1.885 1.939 1.893", "Zr -1.853 -2.122 -1.755", "Zr 3.168 0.501 0.938", "O 1.943 -0.570 -2.742", "Zr 0.605 0.846 3.251", "Zr 0.628 3.494 0.943", "O -0.596 1.909 -3.150", "O -0.660 -3.220 1.883"]}, "run_times": ["r²SCAN+rVV10 relaxation of the unit cell in our DFT code, with starts or steps proposed by the learned potential PET-MAD, and its Berry phases (12 atoms): 42 s on 8 vCPUs (AMD EPYC).", "r²SCAN+rVV10 relaxations and elastic bands of a clean wall in our DFT code, with starts or steps proposed by the learned potential PET-MAD and a rough term for long-range fields (84 atoms): 971 s on 16 vCPUs (AMD EPYC).", "r²SCAN+rVV10 single points in our DFT code, with a search for lower electronic states, 3 runs (84 to 168 atoms): 196 to 829 s each on 16 vCPUs (AMD EPYC, AMD EPYC 9R45).", "r²SCAN+rVV10 relaxations and elastic bands of the clean wall in the defect's cell, in our DFT code, with starts or steps proposed by the learned potential PET-MAD (168 atoms): 1,750 s on 16 vCPUs (AMD EPYC).", "r²SCAN+rVV10 relaxations of the defect with the wall at one place, in our DFT code, with starts or steps proposed by the learned potential PET-MAD, 6 runs (168 atoms): 142 to 595 s each on 16 vCPUs (AMD EPYC, Intel Xeon).", "r²SCAN+rVV10 relaxations in our DFT code, where the defect's forms at the wall's places differed, from each other's: 6 s on 16 vCPUs (AMD EPYC).", "a search by the learned potential PET-MAD for forms of the defect with one anion moved far, and r²SCAN+rVV10 relaxations in our DFT code of any low ones, 6 runs: 103 to 2,625 s each on 16 vCPUs (AMD EPYC, Intel Xeon).", "r²SCAN+rVV10 elastic bands of one step of the wall, in our DFT code, with starts or steps proposed by the learned potential PET-MAD, 3 runs (168 atoms): 803 to 1,061 s each on 16 vCPUs (AMD EPYC).", "r²SCAN relaxation of the unit cell in our DFT code, with starts or steps proposed by the learned potential PET-MAD, and its Berry phases (12 atoms): 49 s on 8 vCPUs (AMD EPYC).", "r²SCAN single points in our DFT code, with a search for lower electronic states, 2 runs (168 atoms): 416 to 2,002 s each on 16 vCPUs (AMD EPYC, Intel Xeon).", "PBEsol relaxation of the unit cell in our DFT code, with starts or steps proposed by the learned potential PET-MAD, and its Berry phases (12 atoms): 51 s on 8 vCPUs (AMD EPYC).", "PBEsol single points in our DFT code, with a search for lower electronic states, 2 runs (168 atoms): 216 to 468 s each on 16 vCPUs (AMD EPYC 9755, Intel Xeon).", "LDA relaxation of the unit cell in our DFT code, with starts or steps proposed by the learned potential PET-MAD, and its Berry phases (12 atoms): 42 s on 8 vCPUs (AMD EPYC).", "LDA single points in our DFT code, with a search for lower electronic states, 2 runs (168 atoms): 222 to 318 s each on 16 vCPUs (AMD EPYC).", "HSE06 relaxation of the unit cell in our DFT code, with starts or steps proposed by the learned potential PET-MAD (12 atoms): 51 s on 8 vCPUs (AMD EPYC).", "HSE06 single points in our DFT code, with a search for lower electronic states, 2 runs (168 atoms): 2,705 to 14,811 s each on 16 vCPUs (AMD EPYC, Intel Xeon)."]}